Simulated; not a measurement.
{"formula": "SiPN3", "space_group": "P2_1", "property": "band gap", "method": {"name": "HSE06, without phonons or spin–orbit coupling, but for the values that name the coupling", "program": "dft"}, "notes": ["HSE06's band edges were sought on its k-mesh, at points where the ground state's bands lie at or near their edges, and where its own levels pointed to a narrower gap. So a place that symmetry doesn't fix is usually taken from those bands, and is only rough.", "Coordinates of k are in the reciprocal axes of the conventional cell."], "values": {"band_gap_eV": 5.78, "gap_type": "indirect", "valence_top_at": "near k = (0, 0.31, 0)", "conduction_bottom_at": "zone-boundary point k = (0, 0.5, 0)", "least_direct_gap_eV": 5.88, "least_direct_gap_at": "near k = (0.07, 0.44, −0.06)", "band_gap_with_spin_orbit_eV": 5.77}, "structure": {"cell": {"a": 5.252, "b": 4.674, "c": 5.253, "beta": 119.66}, "sites": [["Si", "2a", 0.1746, 0, 0.1754], ["P", "2a", 0.4921, 0.4924, 0.1643], ["N", "2a", 0.1667, 0.3537, 0.0698], ["N", "2a", 0.273, 0.9318, 0.5176], ["N", "2a", 0.4145, 0.8385, 0.0685]], "relaxed_in": "r²SCAN", "starting_structure": "a calculated one from the Materials Project"}, "ground_state": {"method": "r²SCAN", "program": "dft", "energy_above_hull_meV_per_atom": 10, "band_gap_eV": 4.92, "magnetic_order": "none"}, "notes_on_the_results": {"notes": ["At their nearest, the two edges' k-points lie 0.26 Å⁻¹ apart.", "The gap with spin–orbit coupling is HSE06's, less the 0.01 eV that the coupling takes from the gap in r²SCAN on this structure."], "on_the_method": {"known_error": "In our tests on crystals other than halides to which it gave 4 to 6 eV, HSE06 missed 14 measured band gaps by 0.4 eV on average, nearly always too narrow, and 28 edges of absorption by as much, either way."}}, "run_times": {"this_property": ["HSE06 single point with band energies (10 atoms, 48 k-points, bands at 5 k-points): 13 s on 16 vCPUs (AMD EPYC).", "r²SCAN+SOC single point with band energies (10 atoms, 96 k-points, with a search for the band edges over many further k-points): 20 s on 16 vCPUs (AMD EPYC).", "Together these used 8.8 vCPU-minutes.", "Of these, the runs added for a study of the band edges with spin–orbit coupling (methods run: r²SCAN+SOC) used 5.3 vCPU-minutes.", "A calculation may also rest on runs that weren't added for it."]}}